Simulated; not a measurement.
{"formula": "MgHgSeS", "space_group": "R3m", "property": "surface energy and band edges", "of": {"face": "(0 1 -1 8)", "terminations": ["Hg (out of HgS), with Se (out of MgSe) at 0.17 Å and HgS at 2.09 Å beneath it as cut", "Mg (out of MgSe), with S (out of HgS) at 0.18 Å and MgSe at 2.09 Å beneath it as cut"]}, "method": {"name": "r²SCAN+rVV10 on a slab", "program": "dft"}, "notes": ["The cut isn't flat, but goes round some atoms.", "The cut breaks 4.1 Hg–S (2.55 Å), 2.0 Hg–Se (2.63 Å) and 2.0 Mg–S (2.49 Å) bonds per nm², for the two new faces together.", "The slab's two sides differ, so its energy and stress are their means, and any pair of numbers is in the order of the terminations.", "The slab is bare and stoichiometric. A learned potential (PET-OMat) chose its cut.", "The values leave out spin–orbit coupling.", "The remaining notes are on the crystal's structure and ground state.", "Without spin–orbit coupling, a narrow gap in r²SCAN+rVV10 of a compound of Sb, Te, Hg or Tl can be too wide as well as too narrow."], "caution": "Some of these results are doubtful; see the notes after them.", "structure": {"cell": {"a": 4.172, "c": 20.421}, "sites": [["Mg", "3a", 0, 0, 0], ["Hg", "3a", 0, 0, 0.4888], ["Se", "3a", 0, 0, 0.8739], ["S", "3a", 0, 0, 0.3639]], "relaxed_in": "r²SCAN+rVV10", "starting_structure": "a calculated one from the Alexandria database", "slab": {"atoms": 40, "thickness_A": 20.8, "surface_cell": {"a": 4.17, "b": 11.8, "gamma": 90.0}}}, "values": {"mean_surface_energy_J_per_m2": null, "ionisation_energy_eV": null, "electron_affinity_eV": null}, "ground_state": {"method": "r²SCAN+rVV10", "program": "dft", "energy_above_hull_meV_per_atom": 99, "magnetic_order": "none"}, "notes_on_the_results": {"notes": ["As cut, the slab has an electric field inside, from a polar cut or from charge that passes between its sides, and it wasn't relaxed. Another termination of this face needn't have one. Such a field tilts a slab's levels, and makes its energy depend on its thickness. So its figures are unreliable, and none is given as a value."], "on_the_method": {"known_error": "None applies, since it gives no value."}}, "run_times": {"this_property": ["The learned potential PET-OMat, first guess at the structure, which DFT may not use (4 atoms): 10 s on 4 vCPUs (AMD EPYC).", "The learned potential PET-OMat, screening and relaxations of candidate slabs, 5 runs (at most 128 atoms): from 28 s (1 face) to 3.0 min (12 faces) on 16 vCPUs, summing to 5.5 min.", "r²SCAN+rVV10 relaxation in a fixed cell (28 atoms, 16 k-points, cell with vacuum, 6 steps): 1.9 min on 4 vCPUs (Intel Xeon 6975P-C).", "r²SCAN+rVV10 relaxation in a fixed cell, 3 runs (cell with vacuum): from 33 s (20 atoms, 18 k-points, 9 steps) to 71 s (40 atoms, 16 k-points, 8 steps) on 16 vCPUs (AMD EPYC), summing to 2.5 min.", "r²SCAN+rVV10 single point, 9 runs: from 10 s (4 atoms, 272 k-points) to 95 s (4 atoms, 2,002 k-points) on 4 vCPUs, summing to 6.5 min.", "r²SCAN+rVV10 single point, 20 runs: from 14 s (28 atoms, 9 k-points, cell with vacuum) to 3.7 min (56 atoms, 49 k-points, cell with vacuum) on 16 vCPUs, summing to 22 min.", "r²SCAN+rVV10 single point with band energies, 2 runs (cell with vacuum): 51 s (28 atoms, 28 k-points, bands at 26 k-points) and 64 s (40 atoms, 16 k-points, bands at 20 k-points) on 16 vCPUs (AMD EPYC).", "r²SCAN+rVV10 single point with band energies (4 atoms, 196 k-points, bands at 1 k-point): 8 s on 4 vCPUs (AMD EPYC).", "HSE06 single point with band energies (4 atoms, 196 k-points, bands at 1 k-point): 23 s on 16 vCPUs (AMD EPYC).", "HSE06 single point (28 atoms, 9 k-points, cell with vacuum): 71 s on 16 vCPUs (AMD EPYC).", "Together these used 9.4 vCPU-hours.", "These runs were for 9 cuts of its faces together."]}}